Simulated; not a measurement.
{"formula": "CdZnTe2", "space_group": "Cm", "property": "effective masses", "method": {"name": "r²SCAN+rVV10 without spin–orbit coupling or phonons, as the bare bands' conductivity masses, averaged over each edge's carriers at 300 K", "program": "The DFT code and BoltzTraP2 26.3.1", "known_error": "In our tests against HSE06 with spin–orbit coupling, r²SCAN's mean masses were 8% off for the electrons of 12 semiconductors and 13% off for the holes of nine, which were mostly too light."}, "notes": ["A carrier's mass is the harmonic mean over directions.", "The distance to the next band is the least at one k-point, among the states within 0.1 eV of the edge.", "Spin–orbit coupling on its heavy atoms can change the masses markedly.", "The remaining notes are on the crystal's structure and ground state.", "The gap in r²SCAN+rVV10 is typically 20 to 30% too narrow, by our tests.", "With spin–orbit coupling a gap in r²SCAN+rVV10 is usually too narrow, so it needn't be nearer the real one than the gap without."], "values": {"electron_mass_mₑ": 0.12, "electron_masses_by_direction_mₑ": {"at 12° from the normal to the bc plane": 0.1, "along b": 0.12, "at 12° from c": 0.13}, "electron_density_of_states_mass_mₑ": 0.11, "effective_density_of_conduction_states_at_300_K_per_cm3": 9.2e+17, "conduction_bottom_at": "Γ", "distance_to_the_next_conduction_band_eV": 0.42, "hole_mass_mₑ": 0.69, "hole_masses_by_direction_mₑ": {"along b": 0.43, "at 23° from c": 0.9, "at 23° from the normal to the bc plane": 1.1}, "hole_density_of_states_mass_mₑ": 0.83, "effective_density_of_valence_states_at_300_K_per_cm3": 1.9e+19, "valence_top_at": "Γ", "distance_to_the_next_valence_band_eV": 0.01}, "structure": {"cell": {"a": 16.469, "b": 4.433, "c": 7.714, "beta": 117.39}, "sites": [["Cd", "2a", 0, 0, 0], ["Cd", "2a", 0.2414, 0, 0.9093], ["Zn", "2a", 0.4921, 0, 0.4873], ["Zn", "2a", 0.7496, 0, 0.4172], ["Te", "2a", 0.0501, 0, 0.6985], ["Te", "2a", 0.3097, 0, 0.3185], ["Te", "2a", 0.5676, 0, 0.248], ["Te", "2a", 0.8088, 0, 0.7966]], "relaxed_in": "r²SCAN+rVV10", "starting_structure": "a calculated one from the Alexandria database"}, "ground_state": {"method": "r²SCAN+rVV10", "program": "dft", "energy_above_hull_meV_per_atom": 19, "magnetic_order": "none"}, "notes_on_the_results": {"notes": ["The remaining notes are on the crystal's structure and ground state.", "Another structure of this formula, one from the Materials Project in space group I-42d, lies 15 meV per atom below the crystal."]}, "run_times": {"this_property": ["r²SCAN+rVV10 single point with band energies, 5 runs (8 atoms, 45 k-points): from 11 s (bands at 72 k-points) to 18 s (bands at 215 k-points) on 16 vCPUs, summing to 74 s.", "r²SCAN+rVV10 single point with band energies, 2 runs (8 atoms, 45 k-points): 9 s (bands at 1 k-point) and 18 s (bands at 32 k-points) on 4 vCPUs (AMD EPYC).", "BoltzTraP2, band interpolation and Boltzmann transport (8 atoms, 4 bands, 455 irreducible k-points): 27 s on 4 vCPUs (Intel Xeon).", "Together these used 23 vCPU-minutes."]}}